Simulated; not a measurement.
{"formula": "Ag2Au9Zn4", "space_group": "P-3m1", "property": "electric field gradients and quadrupole couplings", "method": {"name": "r²SCAN", "program": "dft", "known_error": "In our tests on 74 crystals, 83 quadrupole couplings of various elements lay typically 10% from the measured ones, and within 25% four times in five, though small ones can be far off."}, "notes": ["Spin–orbit coupling is left out, which can move the gradients at and beside Au. In our tests it moved some heavy elements' by next to nothing, and Bi's in Bi₂Se₃ by over half."], "caution": "Some of these results are doubtful; see the notes after them.", "structure": {"cell": {"a": 4.396, "c": 15.719}, "sites": [["Ag", "2d", "1/3", "2/3", 0.2661], ["Au", "1a", 0, 0, 0], ["Au", "2c", 0, 0, 0.1793], ["Au", "2c", 0, 0, 0.3571], ["Au", "2d", "1/3", "2/3", 0.0801], ["Au", "2d", "1/3", "2/3", 0.4504], ["Zn", "2d", "1/3", "2/3", 0.6174], ["Zn", "2d", "1/3", "2/3", 0.8743]], "relaxed_in": "r²SCAN", "starting_structure": "a calculated one from the Alexandria database"}, "values": {"sites": null}, "ground_state": {"method": "r²SCAN", "program": "dft", "energy_above_hull_meV_per_atom": 64, "magnetic_order": "none"}, "notes_on_the_results": {"notes": ["The gradients are for atoms at rest. Vzz is the tensor's principal value of largest size, in 10²¹ V/m², and η its asymmetry. C_Q is the size of eQVzz/h, for ¹⁹⁷Au, which has spin 3/2 and Q = +547 mb (Stone, IAEA, INDC(NDS)-0833, 2021). A site's number counts its element's sites in the structure's order. None is given as a value, since a gradient at Au didn't settle.", "At Au1, Vzz = −8.37 along c (towards a neighbouring Au) and η = 0, so ¹⁹⁷Au has C_Q = 111 MHz and its NQR line at 55.4 MHz.", "At Au2, Vzz = −12.3 along c (towards a neighbouring Au) and η = 0, so ¹⁹⁷Au has C_Q = 163 MHz and its NQR line at 81.3 MHz.", "The gradient at Au3 didn't settle, since its Vzz of about −0.01 changes by 0.98 on a coarser mesh of k-points.", "At Au4, Vzz = +5.56 along c (towards a neighbouring Ag) and η = 0, so ¹⁹⁷Au has C_Q = 73.6 MHz and its NQR line at 36.8 MHz. A coarser mesh of k-points changes it by 12%.", "At Au5, Vzz = −2.69 along c (along its bonds to Ag and Zn) and η = 0, so ¹⁹⁷Au has C_Q = 35.5 MHz and its NQR line at 17.8 MHz. A coarser mesh of k-points changes it by 10%.", "By Löwdin's projections, Au1's d orbitals hold 9.77 electrons, and dxy + dx²−y² − (dxz + dyz)/2 − dz² is +0.01, with z along the axis of Vzz; Au2's d orbitals hold 9.79 electrons, and dxy + dx²−y² − (dxz + dyz)/2 − dz² is 0.00, with z along the axis of Vzz; Au4's d orbitals hold 9.79 electrons, and dxy + dx²−y² − (dxz + dyz)/2 − dz² is −0.02, with z along the axis of Vzz. These counts move charge from anions to cations, so they compare only between sites with like neighbours, and to about 0.03 electron. A positive imbalance makes Vzz more positive, but uneven p orbitals, which aren't counted, often outweigh it.", "Vzz at other sites: Ag −2.24, Zn1 +3.95, Zn2 +6.42.", "At another element's site that isn't called unsure, a coarser mesh of k-points may change the gradient by up to a quarter, or by 0.04 × 10²¹ V/m² where it is small.", "The remaining notes are on the crystal's structure and ground state.", "The crystal's relaxation moved far from the starting structure."]}, "run_times": {"this_property": ["r²SCAN single point with electric field gradients, 2 runs (15 atoms, 800 eV cutoff): 75 s (450 k-points) and 1.7 min (900 k-points) on 16 vCPUs (Intel Xeon).", "r²SCAN single point (15 atoms, 450 k-points): 32 s on 16 vCPUs (Intel Xeon).", "Together these used 56 vCPU-minutes."]}}